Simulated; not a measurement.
{"material": "amorphous SiO₂/largely crystalline HfO₂ with an oxide layer of 75% Ge and 25% Nb", "family": "dipole layers between amorphous silica and largely crystalline hafnia", "design": {"dopant": "Nb", "codopant": "Ge", "share": 75}, "added_cations_1e14_per_cm2": {"Ge": 5.44, "Nb": 1.81}, "method": "Learned potentials made this structure. NEP89 quenched the two films, and PET-MAD relaxed them, and then, with every mass set to 25 u, melted the middle of the stack at 5000 K, held it at 3200 K for 4.5 ps, cooled it to 1400 K in 9 ps and then to 100 K, and relaxed it. r²SCAN at 500 eV (PAW, Γ point, dipole correction) then relaxed it for up to 12 steps, towards 0.12 eV/Å. Atoms tagged 0 stayed where the potentials put them, and those tagged 2 moved as one body. The undoped stacks' and crystalline oxides' values were calculated beforehand in the DFT code, with the same PAW files. A threshold shift is the vacuum step of a blank, which is the same stack with a layer of HfO₂, less this stack's.", "check_against_measurements": "This method missed its check: for six elements, differences between mean shifts were 0.32 V off, where 0.25 was allowed and predicting no change gives 0.44. That supports a large change's direction, and not its size. The other quantities are unchecked. No measured shift was compared for Ge. No measured shift was compared for Nb.", "limits": "There is no silicon channel, gate metal or fixed charge, and the layer was put at the interface by hand. The potentials have no explicit long-range electrostatics. PET-MAD's energies favour large dipoles more than r²SCAN's do, so it probably exaggerates differences between layers. The slab's free faces can set its gap. The melt's height is fixed by an assumed volume for each oxide, which the added thickness mostly repeats.", "note": "This is one small glass. Its step scatters from glass to glass by 0.6 to 1.2 V, depending on the layer, so only the mean of many is a prediction. A state's shares are as the DFT code divides it among the atoms, and another division would give other shares.", "zero_of_the_shifts": "The blank only adds HfO₂ to HfO₂, which should shift nothing, yet its vacuum step lies 0.26 ± 0.05 V from that of the stack with no layer, for an unknown cause. So the zero of these shifts is unsure by about that much, and those from the blank were mostly more negative than the measured ones. This layer's mean shift is negative from the blank and positive from the stack with no layer, so the calculation doesn't show which way it moves a threshold.", "threshold_shift_of_all_cells_V": {"mean": -0.084, "standard_error": 0.078, "cells": 128, "mean_from_the_stack_with_no_layer": 0.18}, "r2SCAN": {"vacuum_step_hafnia_less_silica_eV": -1.555, "slab_gap_eV": 3.581, "highest_filled_state_shares": {"O": 0.95, "Si": 0.0, "Hf": 0.05, "Ge": 0.0, "Nb": 0.0}, "lowest_empty_state_shares": {"O": 0.36, "Si": 0.0, "Hf": 0.09, "Ge": 0.03, "Nb": 0.52}, "threshold_shift_V": -0.148, "largest_force_left_eV_per_angstrom": 0.053, "dopants": {"Ge": {"effective_coordination_number": 3.98, "oxygen_bond_angstrom": 1.749, "share_of_its_oxygens_on_Si": 0.3, "share_of_its_oxygens_on_Hf": 0.45}, "Nb": {"effective_coordination_number": 4.97, "oxygen_bond_angstrom": 1.919, "share_of_its_oxygens_on_Si": 0.0, "share_of_its_oxygens_on_Hf": 0.91}}, "Si_O_Si_bridges": 44, "oxygens_on_one_Si": 8, "O_O_bonds": 0}, "structure_from_the_learned_potentials": {"cell_angstrom": [10.5, 10.5, 29.0], "elements": "O O O O O Si Si Si Si O Si Si O O O O O O O O Si Si O O Si Si O O O O Si O O Si Si O O Si O O Si Si Si Si O Si O O O O O O Si Si O O O Si O O O O O Si O O O O O Si O O Hf O Hf Hf Hf Hf O O O O O O O O O O O Hf O O O O O O O O O O O O O O Hf Hf Hf O O O O O Hf Hf Hf O O O O O Hf Hf Hf Hf Hf Hf O Hf O Hf Hf O O O O O Hf Hf O O Hf O O O O O Ge O Nb O O O Ge O O Ge O Ge Nb Ge O O O O O Ge O O O", "tags": "0110100111100100111001010110001111000011111110111000011100000000001110012211112111212112212221211212122112122121212112121221222211221111212221121111111111111111111111111", "positions_angstrom": [[1.5, 6.109, 8.483], [10.104, 2.156, 11.568], [9.897, 9.999, 11.717], [9.453, 1.032, 5.156], [10.402, 7.495, 12.103], [4.208, 8.184, 6.161], [9.647, 2.476, 5.951], [9.575, 6.243, 11.548], [0.423, 8.815, 11.292], [4.276, 9.651, 10.719], [7.575, 4.29, 9.449], [3.072, 6.487, 8.349], [7.533, 4.379, 7.852], [10.119, 4.788, 11.976], [8.498, 3.562, 5.537], [2.8, 2.696, 7.475], [2.617, 1.646, 9.94], [1.172, 3.712, 10.226], [6.424, 7.997, 11.311], [9.347, 2.106, 7.514], [7.524, 4.675, 6.266], [10.212, 3.606, 10.875], [7.769, 8.031, 7.594], [2.702, 6.38, 12.448], [6.704, 9.218, 7.624], [0.216, 7.072, 8.851], [8.086, 6.285, 12.187], [3.265, 4.152, 5.39], [8.193, 6.123, 5.881], [9.105, 8.671, 5.354], [2.46, 2.998, 10.893], [6.557, 3.057, 13.091], [9.162, 0.66, 9.634], [6.545, 2.295, 11.656], [9.963, 10.041, 5.667], [0.976, 9.902, 5.148], [5.645, 8.907, 6.439], [2.952, 1.328, 8.339], [5.03, 1.701, 11.378], [6.195, 3.629, 15.658], [6.708, 6.412, 11.371], [5.74, 9.012, 10.314], [9.192, 0.862, 11.227], [6.572, 2.399, 14.593], [9.693, 6.359, 9.906], [2.338, 2.895, 5.918], [7.759, 1.219, 11.867], [3.712, 6.707, 9.842], [6.999, 5.727, 9.931], [3.351, 7.867, 7.514], [0.69, 3.065, 5.786], [9.98, 10.101, 7.289], [4.397, 5.188, 6.029], [4.874, 0.602, 10.193], [5.788, 8.548, 8.803], [3.654, 4.078, 10.752], [5.934, 4.643, 5.826], [2.359, 10.478, 5.763], [3.961, 5.355, 7.597], [3.424, 9.337, 5.341], [2.252, 0.192, 7.395], [2.692, 1.472, 5.168], [4.458, 0.77, 8.603], [8.807, 7.499, 6.487], [10.143, 7.243, 7.351], [4.354, 6.725, 5.414], [0.551, 8.459, 9.685], [9.09, 3.838, 9.765], [6.74, 3.196, 10.317], [9.003, 0.622, 8.071], [7.481, 0.161, 7.641], [1.88, 9.122, 11.89], [3.979, 4.977, 23.424], [5.129, 3.226, 23.848], [5.757, 10.342, 18.277], [8.076, 4.88, 19.752], [8.22, 8.64, 19.749], [0.584, 8.51, 16.061], [10.378, 3.236, 23.852], [5.297, 9.207, 16.665], [3.932, 6.931, 19.769], [4.036, 10.135, 19.31], [2.686, 3.233, 23.799], [1.074, 4.644, 14.242], [5.449, 4.977, 22.034], [1.557, 2.988, 20.214], [1.928, 1.822, 17.894], [5.448, 8.479, 22.032], [10.375, 10.234, 23.847], [9.74, 1.601, 15.994], [7.933, 10.233, 23.798], [7.975, 8.483, 21.84], [5.45, 1.48, 22.029], [9.341, 3.185, 20.1], [2.684, 10.23, 23.795], [9.333, 10.236, 19.979], [0.461, 6.358, 16.454], [2.728, 1.485, 21.84], [9.605, 1.752, 18.055], [2.726, 8.484, 21.835], [9.8, 5.143, 18.696], [5.126, 10.229, 23.845], [5.123, 6.727, 23.847], [4.169, 2.974, 19.803], [4.786, 9.917, 14.868], [1.314, 10.235, 22.322], [2.827, 1.395, 19.74], [7.977, 4.981, 21.843], [10.374, 6.732, 23.848], [9.087, 8.068, 15.739], [7.932, 6.736, 23.798], [5.436, 1.263, 14.634], [6.567, 3.229, 22.323], [8.377, 1.41, 19.708], [1.317, 3.236, 22.324], [8.756, 4.963, 15.19], [9.632, 7.702, 18.644], [7.978, 1.485, 21.841], [6.715, 10.152, 20.136], [7.936, 3.233, 23.799], [5.618, 3.175, 18.347], [3.976, 8.478, 23.421], [9.227, 8.482, 23.426], [0.316, 3.301, 18.655], [6.563, 6.729, 22.323], [9.23, 4.982, 23.427], [2.682, 6.734, 23.791], [3.982, 1.479, 23.423], [1.348, 6.939, 20.201], [3.408, 5.012, 19.631], [6.565, 10.23, 22.322], [0.198, 8.484, 22.036], [7.304, 6.718, 20.114], [6.75, 3.341, 20.12], [1.798, 4.943, 18.455], [3.004, 0.025, 15.718], [9.23, 1.484, 23.427], [2.785, 8.537, 19.695], [0.2, 1.488, 22.036], [2.728, 4.979, 21.838], [1.312, 6.733, 22.319], [0.433, 1.859, 14.431], [6.927, 1.466, 18.231], [0.198, 4.983, 22.034], [4.648, 4.837, 18.125], [4.532, 1.572, 17.481], [2.587, 8.036, 13.068], [6.422, 10.498, 10.155], [7.302, 8.285, 16.059], [1.678, 10.254, 20.233], [2.301, 2.668, 12.472], [6.614, 6.517, 16.043], [3.826, 5.729, 11.285], [2.93, 2.863, 15.331], [0.08, 3.5, 16.563], [3.017, 1.565, 16.5], [7.415, 9.071, 17.888], [7.29, 4.922, 16.151], [0.598, 6.596, 18.498], [10.48, 4.93, 15.563], [7.99, 1.814, 15.117], [10.437, 10.308, 16.208], [7.354, 4.428, 17.844], [1.722, 8.166, 17.865], [6.76, 9.18, 14.586], [1.679, 2.978, 14.074], [4.123, 8.652, 13.541], [1.56, 8.094, 14.472], [5.406, 5.74, 12.042]]}, "structure_after_r2SCAN": {"cell_angstrom": [10.5, 10.5, 29.0], "elements": "O O O O O Si Si Si Si O Si Si O O O O O O O O Si Si O O Si Si O O O O Si O O Si Si O O Si O O Si Si Si Si O Si O O O O O O Si Si O O O Si O O O O O Si O O O O O Si O O Hf O Hf Hf Hf Hf O O O O O O O O O O O Hf O O O O O O O O O O O O O O Hf Hf Hf O O O O O Hf Hf Hf O O O O O Hf Hf Hf Hf Hf Hf O Hf O Hf Hf O O O O O Hf Hf O O Hf O O O O O Ge O Nb O O O Ge O O Ge O Ge Nb Ge O O O O O Ge O O O", "tags": "0110100111100100111001010110001111000011111110111000011100000000001110012211112111212112212221211212122112122121212112121221222211221111212221121111111111111111111111111", "positions_angstrom": [[1.5, 6.109, 8.483], [10.081, 2.158, 11.611], [9.971, 10.002, 11.724], [9.453, 1.032, 5.156], [10.34, 7.488, 12.12], [4.208, 8.184, 6.161], [9.647, 2.476, 5.951], [9.531, 6.234, 11.548], [0.439, 8.774, 11.314], [4.256, 9.619, 10.689], [7.592, 4.254, 9.447], [3.072, 6.487, 8.349], [7.533, 4.379, 7.852], [10.083, 4.795, 12.01], [8.498, 3.562, 5.537], [2.8, 2.696, 7.475], [2.538, 1.587, 9.905], [1.184, 3.705, 10.315], [6.346, 7.917, 11.304], [9.347, 2.106, 7.514], [7.524, 4.675, 6.266], [10.208, 3.609, 10.924], [7.769, 8.031, 7.594], [2.598, 6.172, 12.34], [6.704, 9.218, 7.624], [0.208, 7.06, 8.856], [8.042, 6.247, 12.188], [3.265, 4.152, 5.39], [8.193, 6.123, 5.881], [9.105, 8.671, 5.354], [2.471, 2.912, 10.879], [6.613, 2.904, 13.11], [9.204, 0.654, 9.631], [6.576, 2.214, 11.636], [9.963, 10.041, 5.667], [0.976, 9.902, 5.148], [5.645, 8.907, 6.439], [2.952, 1.328, 8.339], [5.058, 1.65, 11.34], [6.296, 3.162, 15.694], [6.66, 6.341, 11.378], [5.698, 8.933, 10.289], [9.229, 0.835, 11.224], [6.689, 2.048, 14.514], [9.673, 6.35, 9.906], [2.338, 2.895, 5.918], [7.766, 1.11, 11.835], [3.73, 6.667, 9.841], [6.973, 5.668, 9.939], [3.351, 7.867, 7.514], [0.69, 3.065, 5.786], [9.98, 10.101, 7.289], [4.397, 5.188, 6.029], [4.9, 0.547, 10.171], [5.778, 8.492, 8.776], [3.68, 3.966, 10.67], [5.934, 4.643, 5.826], [2.359, 10.478, 5.763], [3.961, 5.355, 7.597], [3.424, 9.337, 5.341], [2.252, 0.192, 7.395], [2.692, 1.472, 5.168], [4.458, 0.77, 8.603], [8.807, 7.499, 6.487], [10.143, 7.243, 7.351], [4.354, 6.725, 5.414], [0.558, 8.431, 9.705], [9.114, 3.836, 9.779], [6.787, 3.128, 10.31], [9.003, 0.622, 8.071], [7.481, 0.161, 7.641], [1.899, 8.986, 11.948], [4.192, 4.464, 23.355], [5.342, 2.712, 23.78], [5.938, 9.856, 18.199], [8.274, 4.371, 19.699], [8.383, 8.127, 19.66], [0.625, 8.081, 16.081], [10.592, 2.722, 23.784], [5.476, 8.82, 16.517], [4.104, 6.424, 19.703], [4.203, 9.64, 19.199], [2.9, 2.72, 23.73], [1.152, 4.231, 14.179], [5.663, 4.464, 21.966], [1.762, 2.502, 20.141], [2.11, 1.356, 17.822], [5.662, 7.965, 21.963], [10.589, 9.721, 23.779], [9.86, 1.186, 15.896], [8.147, 9.72, 23.729], [8.189, 7.969, 21.772], [5.663, 0.967, 21.961], [9.546, 2.68, 20.044], [2.898, 9.717, 23.726], [9.499, 9.728, 19.865], [0.576, 5.904, 16.398], [2.942, 0.972, 21.771], [9.769, 1.297, 17.97], [2.94, 7.971, 21.767], [9.996, 4.661, 18.667], [5.339, 9.716, 23.776], [5.337, 6.214, 23.778], [4.373, 2.452, 19.714], [4.948, 9.536, 14.715], [1.528, 9.722, 22.253], [3.011, 0.897, 19.67], [8.191, 4.468, 21.774], [10.588, 6.218, 23.78], [9.146, 7.625, 15.715], [8.146, 6.222, 23.729], [5.598, 0.877, 14.441], [6.781, 2.716, 22.254], [8.561, 0.912, 19.627], [1.531, 2.722, 22.255], [8.845, 4.542, 15.131], [9.814, 7.224, 18.557], [8.192, 0.971, 21.773], [6.894, 9.658, 20.064], [8.149, 2.72, 23.731], [5.812, 2.685, 18.256], [4.19, 7.965, 23.352], [9.44, 7.969, 23.357], [0.498, 2.812, 18.589], [6.777, 6.216, 22.255], [9.444, 4.468, 23.358], [2.896, 6.221, 23.722], [4.195, 0.966, 23.355], [1.528, 6.432, 20.14], [3.588, 4.503, 19.555], [6.779, 9.717, 22.254], [0.412, 7.971, 21.967], [7.491, 6.204, 20.068], [6.956, 2.826, 20.04], [1.988, 4.46, 18.361], [3.182, -0.372, 15.592], [9.444, 0.971, 23.358], [2.967, 8.037, 19.617], [0.414, 0.975, 21.967], [2.941, 4.466, 21.769], [1.526, 6.22, 22.251], [0.607, 1.424, 14.375], [7.113, 0.963, 18.136], [0.412, 4.47, 21.965], [4.844, 4.353, 18.072], [4.721, 1.115, 17.361], [2.559, 7.794, 13.044], [6.425, 10.406, 10.131], [7.346, 7.815, 15.948], [1.875, 9.75, 20.168], [2.426, 2.448, 12.421], [6.662, 6.046, 15.954], [3.813, 5.607, 11.23], [3.078, 2.473, 15.281], [0.204, 3.065, 16.498], [3.192, 1.141, 16.414], [7.505, 8.51, 17.829], [7.395, 4.484, 16.111], [0.79, 6.098, 18.431], [10.567, 4.498, 15.501], [8.127, 1.468, 14.984], [10.525, 9.889, 16.164], [7.547, 3.978, 17.787], [1.888, 7.689, 17.812], [6.854, 8.678, 14.426], [1.817, 2.595, 14.04], [4.15, 8.302, 13.441], [1.585, 7.746, 14.471], [5.37, 5.631, 12.032]]}, "run_times": ["melt and quench of 2 cells with the learned potential PET-MAD, 64 runs (169 atoms): 3,325 to 6,371 s each on 4 vCPUs (AMD EPYC, Intel Xeon).", "r²SCAN relaxation, 128 runs (169 atoms): 109 to 1,990 s each on 16 vCPUs (AMD EPYC, Intel Xeon).", "HSE06 single point, 4 runs (169 atoms): 419 to 728 s each on 16 vCPUs (AMD EPYC, Intel Xeon)."]}